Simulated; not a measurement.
{"formula": "Ba5Ga5Sn", "space_group": "P-6m2", "property": "surface energy and work function", "of": {"face": "(0 0 0 1)", "terminations": ["Ba, with BaGa at 1.39 Å beneath it as cut", "BaSn, with Ba at 2.23 Å beneath it as cut"]}, "method": {"name": "r²SCAN on a slab", "program": "dft", "known_error": "In our r²SCAN tests, work functions were 0.2 eV too low on average and up to 0.7 (37 faces of 16 crystals), and five elements' mean surface energies within 21% of measurement; compounds' are untested."}, "notes": ["The surface stress is rough: in our test on one face of a metal, it went from 0.8 to 1.9 N/m with the mesh and the thickness.", "The cut breaks 12.6 Ba–Ba (4.15 to 4.46 Å), 12.6 Ba–Sn (3.60 to 4.15 Å) and 3.1 Ba–Ga (3.64 Å) bonds per nm², for the two new faces together.", "The slab's two sides differ, so its energy and stress are their means, and any pair of numbers is in the order of the terminations.", "The slab is bare and stoichiometric. A learned potential (PET-OMat) chose its cut and starting positions, from which r²SCAN relaxed it, with its middle held. A reconstruction may have been missed, and no other thickness was tried.", "The values leave out spin–orbit coupling."], "values": {"mean_surface_energy_J_per_m2": 0.54, "work_function_eV": [2.33, 2.82], "mean_tensile_surface_stress_averaged_over_directions_N_per_m": 0.6, "outer_atoms_move_out_from_slab_middle_A": [{"Ba": -0.09}, {"Ba": 0.3, "Sn": -0.35}]}, "structure": {"cell": {"a": 6.06, "c": 10.848}, "sites": [["Ba", "1a", 0, 0, 0], ["Ba", "2h", "1/3", "2/3", 0.3316], ["Ba", "2i", "2/3", "1/3", 0.2055], ["Ga", "2g", 0, 0, 0.3352], ["Ga", "3k", 0.8133, 0.1867, 0.5], ["Sn", "1c", "1/3", "2/3", 0]], "relaxed_in": "r²SCAN", "starting_structure": "a calculated one from the Materials Project", "slab": {"atoms": 11, "thickness_A": 10.8, "surface_cell": {"a": 6.06, "b": 6.06, "gamma": 120.0}}}, "ground_state": {"method": "r²SCAN", "program": "dft", "energy_above_hull_meV_per_atom": 10, "magnetic_order": "none"}, "notes_on_the_results": {"notes": ["Another cut of this face gives 0.53 J/m², as the mean of its two sides."]}, "run_times": {"this_property": ["The learned potential PET-OMat, first guess at the structure, which DFT may not use (11 atoms): 8 s on 4 vCPUs (Intel Xeon).", "The learned potential PET-OMat, screening and relaxations of candidate slabs, 3 runs (at most 112 atoms): from 95 s (1 face) to 6.7 min (12 faces) on 16 vCPUs (AMD EPYC), summing to 9.9 min.", "r²SCAN relaxation in a fixed cell, 6 runs (cell with vacuum): from 13 s (11 atoms, 36 k-points, 4 steps) to 5.5 min (66 atoms, 9 k-points, 8 steps) on 16 vCPUs (AMD EPYC), summing to 10 min.", "r²SCAN single point, 3 runs (11 atoms): from 34 s (81 k-points, cell with vacuum) to 2.3 min (585 k-points) on 4 vCPUs (AMD EPYC), summing to 3.5 min.", "r²SCAN single point, 8 runs: from 33 s (22 atoms, 45 k-points, cell with vacuum) to 4.7 min (66 atoms, 25 k-points, cell with vacuum) on 16 vCPUs (AMD EPYC), summing to 13 min.", "Together these used 9.0 vCPU-hours.", "These runs were for 6 cuts of its faces together."]}}